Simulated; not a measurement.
{"formula": "YMg2Cu4", "space_group": "I4/mmm", "property": "Bader charges", "method": {"name": "r²SCAN, with Bader's analysis of the density", "program": "our DFT code", "known_error": "In our tests on over 100 crystals, our DFT code's and VASP's mean charges of an element differed by 0.01 e in the median, and by about 0.3 e at most, in perchlorates, where our DFT code's match a calculation with all the electrons."}, "notes": ["A Bader charge is not an oxidation state: in a salt it's usually smaller, and in an alloy it also counts how the atoms share the space.", "Our own script averages the atoms' charges, and gives any maximum of the density on a bond between two like atoms of a non-metal or metalloid to those atoms.", "Electrons between the atoms, as in an electride, count as an atom's unless the density has a maximum there."], "values": {"mean_charges_e": {"Y": 1.68, "Mg": 1.51, "Cu": -1.17}, "mean_basin_volumes_Å3": {"Y": 15.9, "Mg": 6.0, "Cu": 21.5}}, "structure": {"cell": {"a": 6.558, "c": 5.311}, "sites": [["Y", "2a", 0, 0, 0], ["Mg", "4d", 0, 0.5, 0.25], ["Cu", "8h", 0.3144, 0.3144, 0]], "relaxed_in": "r²SCAN", "starting_structure": "a calculated one from the Alexandria database"}, "ground_state": {"method": "r²SCAN", "program": "our DFT code", "energy_above_hull_meV_per_atom": 55, "magnetic_order": "none"}, "run_times": {"this_property": ["Our DFT code, r²SCAN single point with Bader charges (7 atoms, 768 k-points): 18 s on 4 vCPUs (AMD EPYC)."]}}